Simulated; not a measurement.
{"step": "Ir(cyclo[CH2CH2CHCHCH2CHCHCH])* → Ir* + cyclo[CH2CH2CHCHCH2CHCHCH]*", "face": "IrAl(110)", "about": "Part of a network of reactions for the thermal atomic layer deposition of IrAl on itself. The slab was cut from the crystal at rev-vdW-DF2's lattice (a = 3.006 Å), and is 6.5 Å thick, with its lowest 50% of atoms held and Al and Ir outermost. In rev-vdW-DF2 it had the lowest surface energy, by only 1 to 3%, of 8 endings of 5 low-index faces that aren't polar, each in its smallest cell, at chemical potentials midway between those of the film's equilibria with its two neighbouring solids. In rev-vdW-DF2's tests of this slab with Cl, CO and an adatom, a finer k-mesh than the energies' moved an energy of adsorption by up to 0.04 eV (2.2%), a wider cell (where the site was the same) by 0.02 eV (1.0%), and more held layers by 0.08 eV (4.1%), where the percentages are of those energies' mean size.", "method": "Plane-wave PAW DFT in our DFT code. rev-vdW-DF2 made the structures and vibrations, from starts that learned potentials proposed, and r²SCAN+rVV10, optB88-vdW and RPBE are single points on those structures. optB88-vdW is close kin to rev-vdW-DF2, so their agreement shows little, and RPBE has no dispersion, so it binds large fragments too weakly. A star marks what is adsorbed. Each fragment is alone in its cell on a clean face, where a film that grows is crowded and rough. Energies are electronic, with no zero-point energy unless they say so. The slab is Al32Ir32, with its lowest 32 atoms held, in a cell of 1.02 nm² by 25 Å, with a dipole correction. Its k-mesh is 2×2 shifted for structures and 3×3 for energies, which are extrapolated from a Gaussian smearing of 0.2 eV. Each energy had a search for lower electronic states. rev-vdW-DF2's also tested for a magnet, and the other methods have spin only where it found one. Wavenumbers are with the slab held still, so by the reduced mass the stretch of a bond to one of its atoms is too low, by up to about half where that atom is much the lighter. Reactants and products are each at their lowest found, and apart, from runs that aren't among those timed here. Atoms count as bonded within 1.22 times the sum of their covalent radii plus 0.1 Å, and hollows of different stacking aren't told apart.", "search": "The learned potential PET-MAD began 64 scans, and refined the lowest. Another learned potential climbed from 32 copies of the lowest tops. DFT tried 3 of the lowest paths, and a lower one may exist. Moves between sites and conformers are taken to be faster than the step. One calculator jumped between all these structures, which is the likely cause of any warning on its trajectory's energy.", "known_errors": ["Against 15 barriers of small molecules on Ru, Rh, Ir and NiAl, derived from measurements (three are those of functionals that match molecular beams, one of them RPBE), the mean absolute error was 0.41 eV (46% of the mean size) in rev-vdW-DF2, 0.50 (55%) in r²SCAN+rVV10, 0.35 (39%) in optB88-vdW and 0.16 (18%) in RPBE. On average rev-vdW-DF2 put the 7 from the gas 0.56 eV (77%) too low, the 5 splittings on the surface 0.29 eV (31%) too low and the 3 recombinations 0.28 eV (22%) too high. In rev-vdW-DF2, 29 differences between them of over 0.2 eV (0.87 on average) were 58% off, and 86% had the right sign. So rev-vdW-DF2 missed our pass mark (0.2 eV and 25%, with differences under 50% off and 85% right in sign). RPBE met it. Trends between faces are barely tested. No measured case had a halogen, a precursor or a large ligand, or was on Mo or a silicide.", "In all 26 whole reactions that were checked against tabulated enthalpies (of metal halides, carbonyls and RuO₄), all four methods put the way from the gaseous precursor to the film too far uphill, by a mean 1.6 to 1.9 eV a molecule (47% to 57% of the mean size). Their spread doesn't show this error, and how it's shared among the steps is unknown.", "A random 162 steps were searched again on PET-MAD alone, about three times as hard and from another seed. In rev-vdW-DF2 its top was over 0.1 eV lower (about 14% of a typical barrier) in 24, and that much higher in 11. Only 10 of the lower ones were converged saddles that lead to the products, and those were at most 0.5 eV lower.", "As a test of the program alone, VASP made r²SCAN+rVV10 single points on the same structures for 1099 steps of smaller fragments without spin. Its barriers differed from our DFT code's by a mean 0.004 eV (0.6% of their mean size), and by at most 0.03."], "outcome": "The top is a saddle that was converged on DFT's forces, with a negative curvature along its mode. DFT relaxations from its two sides gave the structures before and after it. Those could stop at 0.05 eV/Å, so either may be a shelf and no true minimum.", "top_above_the_reactants_eV": {"rev-vdW-DF2": 2.61, "r²SCAN+rVV10": 2.7, "optB88-vdW": 2.54, "RPBE": 2.89, "range": "0.35 eV, 13% of their mean size (0.16 eV without RPBE)"}, "reaction_energy_eV": {"rev-vdW-DF2": 1.15, "r²SCAN+rVV10": 1.11, "optB88-vdW": 1.23, "RPBE": 1.71, "range": "0.60 eV, 46% of their mean size (0.12 eV without RPBE)", "signs": "agree"}, "rates": {"about": "By transition-state theory, at kT/h over the highest in free energy of the top and the two sides, with no tunnelling, diffusion or count of equivalent paths. Where two fragments meet, a constant is per site, and is to be multiplied by both coverages. The adsorbate's atoms vibrate harmonically on a rigid slab, with imaginary modes and those under 50 cm⁻¹ raised to that, which understates the entropy of what is loosely bound.", "°C": [200, 300, 400], "forward": {"rev-vdW-DF2_zero_point_change_to_the_top_eV": -0.16, "rev-vdW-DF2_prefactor_over_the_top_at_300_°C_per_s": "2.0e+13", "log10_rate_constant_per_s": {"rev-vdW-DF2": [-12.9, -8.2, -5.0], "r²SCAN+rVV10": [-13.8, -9.0, -5.6], "optB88-vdW": [-12.2, -7.7, -4.5], "RPBE": [-15.9, -10.7, -7.1], "range": [3.7, 3.0, 2.6], "range_without_RPBE": [1.6, 1.3, 1.1]}}, "backward": {"rev-vdW-DF2_zero_point_change_to_the_top_eV": -0.11, "rev-vdW-DF2_prefactor_over_the_top_at_300_°C_per_s": "2.4e+14", "log10_rate_constant_per_s": {"rev-vdW-DF2": [-0.1, 2.5, 4.4], "r²SCAN+rVV10": [-1.4, 1.4, 3.4], "optB88-vdW": [1.5, 3.8, 5.5], "RPBE": [2.9, 5.0, 6.5], "range": [4.3, 3.6, 3.1], "range_without_RPBE": [2.9, 2.4, 2.1]}}}, "in_rev-vdW-DF2": {"apart": {"Ir(cyclo[CH2CH2CHCHCH2CHCHCH])*": "Ir to 2 Al and 2 Ir", "Ir*": "Ir to 2 Al and 2 Ir", "cyclo[CH2CH2CHCHCH2CHCHCH]*": "C to 1 Al and 1 Ir; C to 1 Ir (×3); C to 1 Al"}, "along_the_path": {"before": {"eV_against_the_top_on_the_structures_mesh": -2.49, "parting_Ir1–C4_Å": 2.26, "bonded": "Ir to 2 Al and 2 Ir"}, "top": {"eV_against_the_top_on_the_structures_mesh": 0.0, "parting_Ir1–C4_Å": 2.91, "bonded": "Ir to 2 Al and 2 Ir; C to 1 Ir; C to 1 Al and 1 Ir"}, "after": {"eV_against_the_top_on_the_structures_mesh": -0.96, "parting_Ir1–C4_Å": 3.74, "bonded": "Ir to 2 Al and 2 Ir; C to 1 Ir (×3)"}}, "at_the_top": {"bonds_to_the_slab_Å": {"Ir1–Al(s)": [2.32, 2.35], "Ir1–Ir(s)": [2.69, 2.7], "C2–Ir(s)": [2.48], "C19–Ir(s)": [2.41], "C19–Al(s)": [2.44]}, "own_bonds_Å": {"C2–H3": 1.14, "C2–C4": 1.39, "C4–C6": 1.5, "C6–C9": 1.5, "C9–C11": 1.34, "C11–C13": 1.5, "C13–C16": 1.54, "C2–C19": 1.49, "C16–C19": 1.54}, "bader_charge_e": -1.47, "bader_charges_e": {"Ir1": -1.14, "C2": -0.15, "C4": -0.06, "C6": 0.04, "C9": -0.05, "C11": -0.04, "C13": 0.05, "C16": 0.05, "C19": -0.32}, "work_function_eV": {"clean": 5.22, "with_it": 4.19}, "d_band_centre_of_the_bonded_atoms_when_clean_eV": -1.69, "largest_move_of_a_slab_atom_Å": 0.26, "wavenumbers_cm-1": "43i 48 65 78 80 100 120 143 146 182 205 230 275 305 406 501 515 589 638 685 719 767 788 824 868 912 928 947 991 1004 1015 1053 1121 1142 1179 1204 1225 1233 1251 1292 1297 1312 1341 1367 1390 1409 1441 1478 1659 2463 2689 2838 2842 2864 2918 2925 2940 2974 3027 3047", "structure_Å": "Ir1 0.00 0.00 1.48; C2 0.87 3.73 2.08; H3 -0.18 4.09 1.78; C4 0.77 2.51 2.73; H5 -0.27 2.12 2.76; C6 1.73 1.74 3.59; H7 1.43 0.68 3.56; H8 1.58 2.05 4.64; C9 3.19 1.86 3.23; H10 3.65 0.99 2.73; C11 3.91 2.96 3.45; H12 4.95 3.00 3.12; C13 3.33 4.22 4.01; H14 2.43 4.03 4.62; H15 4.07 4.72 4.67; C16 3.01 5.20 2.87; H17 2.82 6.21 3.28; H18 3.94 5.30 2.28; C19 1.83 4.85 1.94; H20 1.18 5.76 1.91; Al(s) 0.96 1.34 -0.15; Al(s) -1.01 -1.50 -0.02; Ir(s) -1.77 1.14 -0.19; Ir(s) 1.71 -1.26 -0.18; Ir(s) -0.09 3.71 -0.21; Al(s) 2.66 3.66 -0.01; Ir(s) 1.64 6.02 -0.16"}}, "run_times": ["a search for a fragment's poses with the learned potential PET-MAD (84 atoms): 427 s on 16 vCPUs (AMD EPYC).", "a search for a step's saddles with the learned potential PET-MAD (84 atoms): 3,082 s on 16 vCPUs (AMD EPYC).", "rev-vdW-DF2 search for a saddle and its ends in our DFT code, with the learned potential PET-MAD choosing the steps, 2 runs (84 atoms): 1,682 to 2,541 s each on 16 vCPUs (Intel Xeon).", "rev-vdW-DF2 relaxation of a slab in our DFT code (64 atoms): 18 s on 16 vCPUs (AMD EPYC).", "rev-vdW-DF2 single point on a slab in our DFT code, with a search for lower electronic states, 3 runs (64 to 84 atoms): 13 to 914 s each on 16 vCPUs (AMD EPYC, Intel Xeon).", "r²SCAN+rVV10 single point on a slab in our DFT code, with a search for lower electronic states, 2 runs (64 to 84 atoms): 79 to 407 s each on 16 vCPUs (AMD EPYC, Intel Xeon).", "optB88-vdW single point on a slab in our DFT code, with a search for lower electronic states, 2 runs (64 to 84 atoms): 30 to 172 s each on 16 vCPUs (AMD EPYC, Intel Xeon).", "RPBE single point on a slab in our DFT code, with a search for lower electronic states, 2 runs (64 to 84 atoms): 19 to 25 s each on 16 vCPUs (AMD EPYC).", "searches for saddles and their ends with a learned potential, and not DFT (84 atoms): 29 s on one shared H100.", "rev-vdW-DF2 force constants of an adsorbate by finite differences in our DFT code, 4 runs (84 atoms): 309 to 801 s each on 16 vCPUs (AMD EPYC, Intel Xeon)."]}